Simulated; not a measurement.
{"formula": "Nb4Ge2C", "space_group": "Pbam", "property": "Bader charges", "method": {"name": "r²SCAN, with Bader's analysis of the density", "program": "our DFT code", "known_error": "In our tests on over 100 crystals, our DFT code's and VASP's mean charges of an element differed by 0.01 e in the median, and by about 0.3 e at most, in perchlorates, where our DFT code's match a calculation with all the electrons."}, "notes": ["Sites are numbered by element in the order of the structure's list, and are given only where an element's atoms differ by 0.05 e or more.", "A Bader charge is not an oxidation state: in a salt it's usually smaller, and in an alloy it also counts how the atoms share the space.", "Our own script averages the atoms' charges, and gives any maximum of the density on a bond between two like atoms of a non-metal or metalloid to those atoms.", "Electrons between the atoms, as in an electride, count as an atom's unless the density has a maximum there."], "structure": {"cell": {"a": 6.916, "b": 9.853, "c": 3.274}, "sites": [["Nb", "4g", 0.1854, 0.0749, 0], ["Nb", "4h", 0.1332, 0.8005, 0.5], ["Ge", "4g", 0.0717, 0.3578, 0], ["C", "2b", 0, 0, 0.5]], "relaxed_in": "r²SCAN", "starting_structure": "a calculated one from the Alexandria database"}, "values": {"mean_charges_e": {"Nb": 0.99, "Ge": -1.04, "C": -1.89}, "charges_of_unlike_sites_e": {"Nb1": 1.06, "Nb2": 0.92}, "mean_basin_volumes_Å3": {"Nb": 15.0, "Ge": 20.1, "C": 11.6}}, "ground_state": {"method": "r²SCAN", "program": "our DFT code", "energy_above_hull_meV_per_atom": 106, "magnetic_order": "none"}, "run_times": {"this_property": ["Our DFT code, r²SCAN single point with Bader charges (14 atoms, 384 k-points): 26 s on 16 vCPUs (Intel Xeon)."]}}